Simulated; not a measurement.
{"formula": "CaGe4O9", "space_group": "C2", "property": "Raman spectrum", "method": {"name": "harmonic modes at Γ, from force constants, Born charges and Raman tensors by perturbation theory in r²SCAN, with Placzek's formula for a powder's areas at 532 nm and 300 K, off resonance", "program": "The DFT code, with our own scripts for the modes, their symmetries and their areas", "known_error": "In our tests on 40 insulators, half of 110 measured Raman lines were met within 1.4%, and nine in ten within 7%; the line of largest area was the one that is measured strongest in 8 of 10 crystals (whose spectra we took from memory), and no efficiency was set against a measured one."}, "notes": ["Strongest means of largest area. Widths aren't calculated, and a narrow line may stand taller.", "Only a few kinds of bond are examined in naming a mode's motion, so it may also stretch others.", "Stability away from Γ wasn't calculated.", "The remaining notes are on the crystal's structure and ground state.", "The gap in r²SCAN is typically 20 to 30% too narrow, by our tests."], "structure": {"cell": {"a": 7.208, "b": 11.119, "c": 4.715, "beta": 116.13}, "sites": [["Ca", "2a", 0, 0, 0], ["Ge", "2a", 0, 0.6865, 0], ["Ge", "2b", 0, 0.5105, 0.5], ["Ge", "4c", 0.2249, 0.286, 0.3173], ["O", "2a", 0, 0.2295, 0], ["O", "4c", 0.1051, 0.8168, 0.8467], ["O", "4c", 0.1441, 0.5718, 0.8755], ["O", "4c", 0.2017, 0.4211, 0.4918], ["O", "4c", 0.2218, 0.6731, 0.4023]], "relaxed_in": "r²SCAN", "starting_structure": "a calculated one from the Open Quantum Materials Database"}, "values": {"lines_allowed_by_symmetry": 39, "strongest_line_cm-1": 569, "strongest_line_percent_of_area": 36, "strongest_line_efficiency_1e-9_per_cm_per_sr": 110, "total_efficiency_1e-9_per_cm_per_sr": 310, "lines": [{"frequency_cm-1": 102, "symmetry": "B", "area_percent_of_strongest": 9, "kinetic_energy_and_motion": "Ca 62%, Ge 23%"}, {"frequency_cm-1": 139, "symmetry": "A", "area_percent_of_strongest": 12, "kinetic_energy_and_motion": "O 55%, Ge 37%"}, {"frequency_cm-1": 140, "symmetry": "B", "area_percent_of_strongest": 8, "kinetic_energy_and_motion": "O 42%, Ca 32%, Ge 27%"}, {"frequency_cm-1": 165, "symmetry": "B", "area_percent_of_strongest": 5, "kinetic_energy_and_motion": "Ca 44%, Ge 34%, O 22%"}, {"frequency_cm-1": 173, "symmetry": "A", "area_percent_of_strongest": 10, "kinetic_energy_and_motion": "O 47%, Ge 45%"}, {"frequency_cm-1": 174, "symmetry": "B", "area_percent_of_strongest": 2, "kinetic_energy_and_motion": "Ge 67%, O 28%"}, {"frequency_cm-1": 178, "symmetry": "B", "area_percent_of_strongest": 2, "kinetic_energy_and_motion": "O 72%, Ge 23%"}, {"frequency_cm-1": 190, "symmetry": "A", "area_percent_of_strongest": 4, "kinetic_energy_and_motion": "Ca 37%, Ge 35%, O 29%"}, {"frequency_cm-1": 214, "symmetry": "B", "area_percent_of_strongest": 2, "kinetic_energy_and_motion": "O 51%, Ge 45%"}, {"frequency_cm-1": 216, "symmetry": "A", "area_percent_of_strongest": 3, "kinetic_energy_and_motion": "O 45%, Ge 34%, Ca 21%"}, {"frequency_cm-1": 233, "symmetry": "B", "area_percent_of_strongest": "<1", "kinetic_energy_and_motion": "O 63%, Ge 23%"}, {"frequency_cm-1": 249, "symmetry": "B", "area_percent_of_strongest": 1, "kinetic_energy_and_motion": "Ge 52%, O 33%"}, {"frequency_cm-1": 258, "symmetry": "A", "area_percent_of_strongest": 3, "kinetic_energy_and_motion": "O 52%, Ge 40%"}, {"frequency_cm-1": 263, "symmetry": "B", "area_percent_of_strongest": "<1", "kinetic_energy_and_motion": "O 73%, Ge 26%"}, {"frequency_cm-1": 271, "symmetry": "A", "area_percent_of_strongest": "<1", "kinetic_energy_and_motion": "Ge 49%, O 44%"}, {"frequency_cm-1": 333, "symmetry": "A", "area_percent_of_strongest": "<1", "kinetic_energy_and_motion": "O 62%, Ge 38%"}, {"frequency_cm-1": 339, "symmetry": "B", "area_percent_of_strongest": "<1", "kinetic_energy_and_motion": "Ge 51%, O 48%"}, {"frequency_cm-1": 350, "symmetry": "B", "area_percent_of_strongest": 1, "kinetic_energy_and_motion": "O 64%, Ge 35%"}, {"frequency_cm-1": 355, "symmetry": "A", "area_percent_of_strongest": "<1", "kinetic_energy_and_motion": "O 75%, Ge 25%"}, {"frequency_cm-1": 366, "symmetry": "B", "area_percent_of_strongest": "<1", "kinetic_energy_and_motion": "O 60%, Ge 40%"}, {"frequency_cm-1": 408, "symmetry": "A", "area_percent_of_strongest": 2, "kinetic_energy_and_motion": "O 62%, Ge 38%"}, {"frequency_cm-1": 431, "symmetry": "A", "area_percent_of_strongest": 2, "kinetic_energy_and_motion": "O 72%, Ge 27%"}, {"frequency_cm-1": 441, "symmetry": "B", "area_percent_of_strongest": 6, "kinetic_energy_and_motion": "O 77%, Ge 23%"}, {"frequency_cm-1": 456, "symmetry": "B", "area_percent_of_strongest": 3, "kinetic_energy_and_motion": "O 90%; stretches Ge–O"}, {"frequency_cm-1": 459, "symmetry": "A", "area_percent_of_strongest": 37, "kinetic_energy_and_motion": "O 98%"}, {"frequency_cm-1": 492, "symmetry": "A", "area_percent_of_strongest": 2, "kinetic_energy_and_motion": "O 96%; stretches Ge–O"}, {"frequency_cm-1": 531, "symmetry": "B", "area_percent_of_strongest": 1, "kinetic_energy_and_motion": "O 86%; stretches Ge–O"}, {"frequency_cm-1": 545, "symmetry": "A", "area_percent_of_strongest": 1, "kinetic_energy_and_motion": "O 66%, Ge 33%; stretches Ge–O"}, {"frequency_cm-1": 569, "symmetry": "A", "area_percent_of_strongest": 100, "kinetic_energy_and_motion": "O 99%"}, {"frequency_cm-1": 572, "symmetry": "B", "area_percent_of_strongest": 9, "kinetic_energy_and_motion": "O 71%, Ge 28%; stretches Ge–O"}, {"frequency_cm-1": 720, "symmetry": "A", "area_percent_of_strongest": 3, "kinetic_energy_and_motion": "O 92%; stretches Ge–O"}, {"frequency_cm-1": 726, "symmetry": "B", "area_percent_of_strongest": 1, "kinetic_energy_and_motion": "O 88%; stretches Ge–O"}, {"frequency_cm-1": 749, "symmetry": "B", "area_percent_of_strongest": "<1", "kinetic_energy_and_motion": "O 81%, Ge 19%; stretches Ge–O"}, {"frequency_cm-1": 815, "symmetry": "A", "area_percent_of_strongest": 7, "kinetic_energy_and_motion": "O 88%; stretches Ge–O"}, {"frequency_cm-1": 822, "symmetry": "B", "area_percent_of_strongest": 7, "kinetic_energy_and_motion": "O 87%; stretches Ge–O"}, {"frequency_cm-1": 838, "symmetry": "A", "area_percent_of_strongest": 25, "kinetic_energy_and_motion": "O 94%; stretches Ge–O"}, {"frequency_cm-1": 862, "symmetry": "B", "area_percent_of_strongest": "<1", "kinetic_energy_and_motion": "O 91%; stretches Ge–O"}, {"frequency_cm-1": 902, "symmetry": "B", "area_percent_of_strongest": "<1", "kinetic_energy_and_motion": "O 96%; stretches Ge–O"}, {"frequency_cm-1": 904, "symmetry": "A", "area_percent_of_strongest": "<1", "kinetic_energy_and_motion": "O 95%; stretches Ge–O"}], "optical_modes_by_where_symmetry_allows_them": {"Raman and infrared": "18A + 21B"}, "mean_electronic_permittivity": 3.27}, "ground_state": {"method": "r²SCAN", "program": "dft", "energy_above_hull_meV_per_atom": 27, "magnetic_order": "none"}, "notes_on_the_results": {"notes": ["In the vibration at 569 cm⁻¹, with the largest move of an atom taken as 0.1 Å, the first-order changes of length include 0.00 to +0.08 Å for Ge–O (1.74 to 1.92 Å long, and changing most at 1.89) and −0.09 to −0.01 Å for Ca–O (2.39 to 2.57 Å long, and changing most at 2.50).", "Polar modes are given at their transverse frequencies, with only the Raman area that is scattered within about 15 cm⁻¹ of those. Their longitudinal and oblique waves scatter at other frequencies, up to 937 cm⁻¹, and are left out of the lines, the total and the shares."]}, "run_times": {"this_property": ["r²SCAN DFPT Γ-point phonons, permittivity and Born charges with their ground state (14 atoms, 60 k-points, further k-points of its own for the field's response): 36 s on 16 vCPUs (AMD EPYC).", "r²SCAN DFPT Raman tensors and χ⁽²⁾ with their ground state (14 atoms, 36 k-points, 80-point k-mesh for the density and further k-points of its own for the field's response): 62 s on 16 vCPUs (AMD EPYC).", "Together these used 26 vCPU-minutes."]}}